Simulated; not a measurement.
{"formula": "Tl2VCl5F", "space_group": "I4mm", "property": "orbital make-up of the electronic states", "method": {"name": "r²SCAN+U+rVV10 (U = 1 eV on V), with Löwdin's projections of the states", "program": "our DFT code", "known_error": "In our tests on eleven compounds of Cr to Ni, VASP's U, which acts on other orbitals than our DFT code's, gave the d states 1 to 9 points more of the valence edge, in one made the lowest empty state another band's, and moved the d states' centre up by up to 0.4 eV and the anion's p down by up to 0.6 in the five where those were compared, while another choice of orbitals often changes a share by 10 to 60% of itself."}, "notes": ["Our DFT code projects the states on free atoms' orbitals, made orthogonal by Löwdin's method, and our own script averages over energy, so counts and shares are approximate.", "A shell's centre is the mean energy of the middle 80% of its filled states, over all its element's atoms, and its marks are the means around their 10% and 90% points. Its count includes its share of the bonds, so a formally empty shell has one too.", "What a shell has below the lowest energy that is counted, as in the 2s bands of N, O and F, is left out, so its count can be short.", "Energies are from the valence-band top, and states are counted down to −12 eV, or −17 for Tl 6s. A shell may have gaps between its marks, so its centre is a mean and needn't be a level. Weight in a distant band can pull a mark far out, and the centre too.", "The U lowers the filled states of the shell that it acts on and raises the empty ones, so these figures depend on its size.", "The shares of the highest filled and the lowest empty state are means over any states that are degenerate with them. Those within 0.3 eV can differ, since a flatter band nearby can outweigh that state.", "The rest of the states lies in shells that aren't named, such as most elements' outer s, or in no orbital, as between the atoms. Most metals' empty p shells aren't projected on, so their neighbours' counts and shares take in part of that weight.", "These states are calculated without spin–orbit coupling, which would split Tl 6p.", "The remaining notes are on the crystal's structure and ground state.", "In our tests on five chlorides and bromides, the gap in r²SCAN with a U was up to 1.5 eV too narrow. We have tested no fluoride, whose gap may be several eV too narrow.", "r²SCAN+U+rVV10 can choose the wrong magnetic order, or give one to a crystal that really has none.", "A U can give moments to a compound with one d electron that really has none, as it does the metal SrVO₃, and VO₂, whose ions really pair."], "caution": "The crystal's structure or ground state is in some doubt; see the notes after the results.", "structure": {"cell": {"a": 6.993, "c": 8.933}, "sites": [["Tl", "4b", 0, 0.5, 0], ["V", "2a", 0, 0, 0.2469], ["Cl", "2a", 0, 0, 0.5001], ["Cl", "8c", 0.2373, 0.2373, 0.2491], ["F", "2a", 0, 0, 0.0491]], "relaxed_in": "r²SCAN+U+rVV10 (U = 1 eV on V)", "starting_structure": "a calculated one from the Alexandria database"}, "values": {"filled_shells": {"Tl 6s": {"electrons_per_atom": 2.0, "centre_eV": -3.02, "lower_mark_eV": -4.9, "upper_mark_eV": -0.6}, "Tl 6p": {"electrons_per_atom": 0.5, "centre_eV": -2.6, "lower_mark_eV": -4.4, "upper_mark_eV": -1.1}, "V 3d": {"electrons_per_atom": 3.1, "centre_eV": -3.1, "lower_mark_eV": -5.3, "upper_mark_eV": -0.5}, "Cl 3p": {"electrons_per_atom": 5.4, "centre_eV": -2.22, "lower_mark_eV": -4.1, "upper_mark_eV": -0.9}, "F 2p": {"electrons_per_atom": 5.4, "centre_eV": -4.83, "lower_mark_eV": -5.6, "upper_mark_eV": -2.8}}, "shares_within_0.3_eV_of_the_valence_band_top_percent": {"Cl 3p": 46, "V 3d": 34, "Tl 6s": 17, "Tl 6p": 2, "the rest": 1}, "shares_within_0.3_eV_of_the_conduction_band_bottom_percent": {"V 3d": 78, "Cl 3p": 12, "F 2p": 7, "Tl 6p": 2, "the rest": 1}, "shares_of_the_highest_filled_state_percent": {"Cl 3p": 47, "V 3d": 31, "Tl 6s": 21, "the rest": 1}, "shares_of_the_lowest_empty_state_percent": {"V 3d": 80, "Cl 3p": 8, "F 2p": 7, "Tl 6p": 3, "the rest": 1}}, "ground_state": {"method": "r²SCAN+U+rVV10", "program": "our DFT code", "energy_above_hull_meV_per_atom": 18, "magnetic_order": "antiferromagnetic", "kind_of_order_is_decided_in_this_method": false}, "notes_on_the_results": {"notes": ["The remaining notes are on the crystal's structure and ground state.", "The magnetic order is undecided, since the lowest states are too close to rank with confidence.", "The gap depends on the order: in r²SCAN+U+rVV10 and on the same k-points, another state, with a net moment of 1.0 μB per formula unit, has a gap that is 0.24 eV narrower.", "The electrons with a U may settle in several states, and this is the lowest that a search found in this cell."]}, "run_times": {"this_property": ["Our DFT code, r²SCAN+U+rVV10 single point with density of states (18 atoms, 75 k-points, 486-point k-mesh for the density of states, spin-polarised): 4.0 min on 16 vCPUs (Intel Xeon)."]}}